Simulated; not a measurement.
{"formula": "Ti2Cr3Co", "space_group": "R-3m", "property": "magnetic ordering temperature, exchange couplings and magnons", "method": {"name": "r²SCAN linear response, with a classical Monte Carlo", "program": "The DFT code and UppASD 6.0.2"}, "notes": ["The spins are turned slightly, with all the electrons free to relax, and the energy is mapped on E = −Σ J e·e over pairs of unit vectors, so a positive J favours parallel spins.", "The model leaves out anisotropy, which can hold a collinear order against a small gain.", "The Curie–Weiss temperature is much rougher than an ordering temperature, and can have the wrong sign where couplings compete.", "A coupling's neighbours are the number of such pairs that an atom of its first site has, on average.", "The remaining notes are on the crystal's structure and ground state.", "r²SCAN puts the magnetic metals Cr, Fe and Co too low in energy beside many of their compounds, so one that has been made can seem unstable, most of all where that element is among its competing phases.", "r²SCAN can give a metal moments that are too large, or that the real one lacks, and can choose the wrong order."], "caution": "Some of these results are doubtful; see the notes after them.", "structure": {"cell": {"a": 4.787, "c": 12.087}, "sites": [["Ti", "6c", 0, 0, 0.374], ["Cr", "9d", 0.5, 0, 0.5], ["Co", "3a", 0, 0, 0]], "relaxed_in": "r²SCAN", "starting_structure": "a calculated one from the Alexandria database"}, "values": {"curie_temperature_K": null, "mean_field_temperature_K": null, "curie_weiss_temperature_K": -23, "model_keeps_the_order": false, "magnon_bandwidth_meV": null, "mean_spins_with_what_they_induce_μB": {"Cr": 0.88, "Co": 0.83}, "chief_couplings": [{"pair": "Cr–Cr", "distance_Å": 2.39, "neighbours": 2.67, "spins": "opposed", "J_meV": -70.0}, {"pair": "Cr–Cr", "distance_Å": 2.39, "neighbours": 1.33, "spins": "parallel", "J_meV": -50.5}, {"pair": "Cr–Cr", "distance_Å": 4.15, "neighbours": 1.33, "spins": "parallel", "J_meV": -2.2}, {"pair": "Cr–Cr", "distance_Å": 4.15, "neighbours": 2.67, "spins": "opposed", "J_meV": 2.1}, {"pair": "Cr–Cr", "distance_Å": 4.26, "neighbours": 4, "spins": "67% opposed", "J_meV": 3.6}, {"pair": "Cr–Cr", "distance_Å": 4.79, "neighbours": 6, "spins": "parallel", "J_meV": {"from": -10.1, "to": 10.5}}, {"pair": "Cr–Cr", "distance_Å": 4.89, "neighbours": 6, "spins": "parallel", "J_meV": {"from": -1.5, "to": 10.2}}, {"pair": "Cr–Cr", "distance_Å": 5.44, "neighbours": 2.67, "spins": "parallel", "J_meV": 4.4}, {"pair": "Cr–Cr", "distance_Å": 5.44, "neighbours": 5.33, "spins": "opposed", "J_meV": 2.7}, {"pair": "Cr–Co", "distance_Å": 2.44, "neighbours": 2, "spins": "33% opposed", "J_meV": 30.8}, {"pair": "Cr–Co", "distance_Å": 4.17, "neighbours": 1.33, "spins": "parallel", "J_meV": 2.6}, {"pair": "Cr–Co", "distance_Å": 4.17, "neighbours": 1.33, "spins": "parallel", "J_meV": 1.5}, {"pair": "Cr–Co", "distance_Å": 4.17, "neighbours": 1.33, "spins": "opposed", "J_meV": 0.8}, {"pair": "Co–Co", "distance_Å": 4.89, "neighbours": 4, "spins": "parallel", "J_meV": 5.5}, {"pair": "Co–Co", "distance_Å": 4.89, "neighbours": 2, "spins": "parallel", "J_meV": 2.9}]}, "ground_state": {"method": "r²SCAN", "program": "dft", "energy_above_hull_meV_per_atom": 163, "magnetic_order": "ferrimagnetic"}, "notes_on_the_results": {"notes": ["In this calculation it is a metal. The moment on Ti (0.31 μB) counts as induced, and not as a spin. Induced moments are by Hirshfeld's partitioning.", "All of one atom's couplings add up to: Cr +166, Co +125 meV. In such a sum each counts as positive where it favours this order. The model fades them out between 12 and 24 Å, and each sum is of the faded ones, though the chief couplings are given whole. Pairs that the crystal's symmetry relates have different couplings in this order, which no Heisenberg model on a rigid lattice would give. One cause may be that the order strains the cell, so that the pairs' lengths differ from those listed by up to 0.12 Å. The couplings are therefore averaged for all but the magnons, and then add up to: Cr +135, Co +90.1 meV. In the model, parallel spins lie 62 meV per spin above this order, with the structure held.", "Cooled in UppASD, the model ends in a spiral or canted state, 0.64 meV per spin below this order. That gain is 1.0% of the cooled state's energy. In that state the Cr–Cr pairs at 2.39 Å that are parallel in this order have a mean cosine of +0.56, and the Cr–Cr pairs at 2.39 Å that are opposed in this order have a mean cosine of −0.88.", "In a classical Monte Carlo (UppASD) the cooled state orders at 145 K, against 550 K in mean field. Since that state isn't the collinear order that was calculated, neither of its temperatures is given as a value. Moments this small change their size as they turn, which the model leaves out, so the temperatures may be wrong by a factor of two or more. In a ferrimagnet the Curie–Weiss temperature describes only the susceptibility far above the transition, and says little about the transition itself.", "The response is on a k-mesh of 1,100 points, with a smearing of 0.1 eV.", "A metal's distant couplings converge slowly. In our test on 142 metals of up to 16 atoms, by the force theorem, a k-mesh 1.5 times as fine, with the couplings faded out by 36 Å, changed the mean-field temperature by a median 1%. It changed those stiffnesses and magnon speeds that we would give as values by a median 3%, and one in ten by over 14%, and it reversed the order's stability against small turns in 9 of the metals.", "The remaining notes are on the crystal's structure and ground state.", "In its magnetic order, a distortion strains the crystal by up to 2.6% and shifts atoms by up to 0.02 Å, which is averaged out in the structure that is given."]}, "run_times": {"this_property": ["r²SCAN single point (6 atoms, 192 k-points, spin-polarised, light settings): 10 s on 4 vCPUs (AMD EPYC).", "r²SCAN single point with exchange couplings (6 atoms, 1,100 k-points, spin-polarised): 22 min on 8 vCPUs (Intel Xeon).", "UppASD, classical Heisenberg Monte Carlo temperature scan with the model's ground state and spin waves (4 spins and 5,782 couplings per cell, supercells of some thousands of spins): 12 min on 4 vCPUs (AMD EPYC).", "Together these used 3.8 vCPU-hours."]}}